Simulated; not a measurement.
{"formula": "RbBO2", "space_group": "R-3c", "property": "relaxed structure and ground state", "method": {"name": "BEEF-vdW", "program": "VASP 6.6.1", "in_general": "The crystal is relaxed with density functional theory in VASP, a plane-wave PAW code, using BEEF-vdW, a nonlocal van der Waals functional that was trained on molecules, solids and surfaces, with spin. DFT starts from a learned potential's guess (PET-MAD or PET-OMat) where that lies near the starting structure, and from the starting structure too where the guess goes far. A few collinear magnetic orders are tried wherever a moment survives, and the relaxation keeps the starting symmetry unless such an order lowers it. All this is at 0 K, for perfectly ordered crystals, without zero-point energy, spin–orbit coupling or a Hubbard U. VASP gives the energies, forces and stresses, and our own optimiser moves the atoms and the cell, with the stress corrected for the finite cutoff."}, "structure": {"cell": {"a": 13.455, "c": 7.967}, "sites": [["Rb", "18e", 0.4415, 0, 0.25], ["B", "18e", 0.1083, 0, 0.25], ["O", "18e", 0.2066, 0, 0.25], ["O", "18e", 0.8964, 0, 0.25]], "relaxed_in": "BEEF-vdW", "starting_structure": "a measured one from the Crystallography Open Database", "before_relaxation": {"space_group": "R-3c", "cell": {"a": 13.157, "c": 7.743}, "sites": [["Rb", "18e", 0.4382, 0, 0.25], ["B", "18e", 0.1092, 0, 0.25], ["O", "18e", 0.2091, 0, 0.25], ["O", "18e", 0.8954, 0, 0.25]]}}, "values": {"volume_Å3_per_atom": 17.35, "density_g_per_cm3": 3.07, "formation_energy_eV_per_atom": -2.302, "band_gap_eV": 3.97, "least_direct_gap_eV": 3.97, "magnetic_order": "none"}, "measured": ["Measured at an unlisted temperature: a = 13.157 Å and c = 7.743 Å (Schmid and Schnick, Acta Crystallographica C, 2004; COD 2014187). The relaxed volume is 7.6% larger. In the measured cell, the relaxed fractional coordinates put every atom within 0.05 Å of its measured place."], "notes_on_the_results": {"notes": ["Relaxed RbBO₂: space group R-3c, 24 atoms in the primitive cell, 17.35 Å³ per atom, 3.07 g/cm³", "Neighbours: Rb has 7 O at 2.95 to 3.16 Å. B has 3 O (1 at 1.32 and 2 at 1.43 Å). O1 has 1 B at 1.32 Å and 5 Rb (2 at 2.95, 2 at 3.10 and 1 at 3.16 Å). O2 has 2 B at 1.43 Å (124° apart) and 2 Rb at 2.99 Å. The shortest Rb–B distance is 3.31 Å and Rb–Rb 3.66 Å.", "Formation energy: −2.302 eV per atom, from bcc Rb (space group Im-3m), α-rhombohedral B (space group R-3m) and O₂ molecules.", "Magnetism: no moments survive from a start with parallel spins.", "Band gap (BEEF-vdW): 3.97 eV, direct, at Γ."]}, "run_times": {"this_calculation": ["The learned potential PET-MAD, first guess at the structure, which DFT may not use (24 atoms): 9 s on 4 vCPUs (AMD EPYC).", "VASP, BEEF-vdW single point, 2 runs (24 atoms): 95 s (3×3×3 k-mesh, spin-polarised, light settings) and 2.3 min (4×4×4 k-mesh) on 32 vCPUs (AMD EPYC).", "The learned potential PET-OMat, finite-difference Hessian to precondition DFT's relaxation (24 atoms): 11 s on 4 vCPUs (Intel Xeon).", "VASP, BEEF-vdW relaxation (24 atoms, 3×3×3 k-mesh, 3 steps): 2.4 min on 32 vCPUs (Intel Xeon).", "VASP, BEEF-vdW single point with band energies (24 atoms, 3×3×3 k-mesh, bands at 45 k-points): 5.1 min on 32 vCPUs (Intel Xeon).", "Together these used 6.1 vCPU-hours."]}}